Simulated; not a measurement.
{"formula": "Mn3O2(BO3)", "space_group": "Pbam", "property": "surface energy and band edges", "of": {"face": "(0 0 1)", "terminations": ["Mn3O6B2, with Mn3O4 at 1.51 Å beneath it as cut", "Mn3O4, with Mn3O6B2 at 1.51 Å beneath it as cut"]}, "method": {"name": "r²SCAN+U (U = 1.7 eV on Mn) on a slab", "program": "dft", "known_error": "Magnets with a gap are untested, and on ten faces of other crystals ionisation energies were on average 0.8 eV too low in r²SCAN and 0.4 eV off in HSE06, and up to 1.7 and 1.1 too low. No slab in those tests had a U."}, "notes": ["The slab was started in the crystal's magnetic order, and no other was tried at the face.", "The moments are sizes, for each element's outermost atoms, however deep those lie. Each is within a sphere whose radius is about 0.4 of its atom's shortest bond, so a change in that bond at the face changes the value by that alone.", "The cut breaks 19.6 Mn–O (1.94 to 2.24 Å) bonds per nm², for the two new faces together.", "The slab's two sides differ, so its energy and stress are their means, and any pair of numbers is in the order of the terminations.", "The slab is bare and stoichiometric. A learned potential (PET-OMat) chose its cut and starting positions, from which r²SCAN+U relaxed it, with its middle held. A reconstruction may have been missed.", "The remaining notes are on the crystal's structure and ground state.", "In our tests on oxides of divalent Mn or Ni, the gap in r²SCAN with a U was mostly too narrow, by up to 1.8 eV.", "r²SCAN+U can choose the wrong magnetic order, or give one to a crystal that really has none."], "caution": "Some of these results are doubtful; see the notes after them.", "structure": {"cell": {"a": 9.496, "b": 12.916, "c": 3.029}, "sites": [["Mn", "2a", 0, 0, 0], ["Mn", "2d", 0, 0.5, 0.5], ["Mn", "4g", 0.2446, 0.386, 0], ["Mn", "4h", 0.0037, 0.2263, 0.5], ["B", "4g", 0.2261, 0.6386, 0], ["O", "4g", 0.1275, 0.1392, 0], ["O", "4g", 0.153, 0.7314, 0], ["O", "4g", 0.1536, 0.5465, 0], ["O", "4h", 0.1192, 0.359, 0.5], ["O", "4h", 0.121, 0.9199, 0.5]], "relaxed_in": "r²SCAN+U (U = 1.7 eV on Mn)", "starting_structure": "a measured one from the Crystallography Open Database", "slab": {"atoms": 216, "thickness_A": 18.2, "surface_cell": {"a": 9.5, "b": 12.92, "gamma": 90.0}}}, "values": {"mean_surface_energy_J_per_m2": 0.96, "ionisation_energy_eV": [4.77, 4.78], "electron_affinity_eV": [4.1, 4.11], "mean_tensile_surface_stress_averaged_over_directions_N_per_m": 2.1, "outer_atoms_move_out_from_slab_middle_A": [{"O": {"least": -0.04, "greatest": 0.09}, "Mn": {"least": -0.27, "greatest": -0.06}, "B": 0.04}, {"Mn": {"least": -0.17, "greatest": -0.06}, "O": {"least": -0.31, "greatest": -0.08}}], "moment_within_spheres_of_topmost_atoms_μB": [{"Mn": 3.96}, {"Mn": 3.97}], "their_moment_within_spheres_in_the_crystal_μB": [{"Mn": {"least": 3.49, "greatest": 4.14}}, {"Mn": 4.13}]}, "ground_state": {"method": "r²SCAN+U", "program": "dft", "energy_above_hull_meV_per_atom": 0, "magnetic_order": "antiferromagnetic"}, "notes_on_the_results": {"notes": ["HSE06 wasn't run on this slab, and so gives no band edges, but it gives the crystal a gap of 1.82 eV.", "In the slab's middle, the orbitals that have a U started from the crystal's own filling. Near its faces they went on from a thinner slab's, which had started from that too. The free atoms were slightly shaken. Some or all of the outer Mn ions ended in another filling than the crystal's. The outer ions' other fillings weren't searched, and one may lie lower.", "Another cut of this face, which the learned potential puts about as low or lower, wasn't calculated to the end or failed a check.", "The remaining notes are on the crystal's structure and ground state.", "Its volume ends 6% larger than in the measured structure from which it began, which is beyond the usual error.", "In its magnetic order, a distortion shifts atoms by up to 0.06 Å, which is averaged out in the structure that is given."]}, "run_times": {"this_property": ["The learned potential PET-OMat, first guess at the structure, which DFT may not use (72 atoms): 15 s on 4 vCPUs (Intel Xeon).", "The learned potential PET-OMat, screening and relaxations of candidate slabs, 7 runs: from 12 s (at most 96 atoms) to 18 min (at most 200 atoms, 4 faces) on 16 vCPUs (AMD EPYC), summing to 45 min.", "r²SCAN+U single point, 16 runs (spin-polarised): from 75 s (72 atoms, 45 k-points) to 41 min (216 atoms, 10 k-points, cell with vacuum) on 16 vCPUs (AMD EPYC), summing to 2.7 h.", "r²SCAN+U single point, 6 runs (216 atoms, spin-polarised, cell with vacuum): from 19 min (27 k-points) to 43 min (36 k-points) on 32 vCPUs (AMD EPYC), summing to 3.3 h.", "r²SCAN+U relaxation in a fixed cell, 8 runs (spin-polarised): from 4.9 min (72 atoms, 12 k-points, cell with vacuum, 11 steps) to 30 min (144 atoms, 6 k-points, cell with vacuum, 29 steps) on 16 vCPUs (AMD EPYC), summing to 93 min.", "r²SCAN+U relaxation in a fixed cell, 4 runs (spin-polarised): from 9.9 min (144 atoms, 12 k-points, cell with vacuum, 7 steps) to 55 min (216 atoms, 12 k-points, cell with vacuum, 17 steps) on 32 vCPUs, summing to 96 min.", "r²SCAN+U single point with band energies, 3 runs (spin-polarised): from 54 s (72 atoms, 18 k-points, bands at 1 k-point) to 21 min (216 atoms, 9 k-points, bands at 14 k-points, cell with vacuum) on 16 vCPUs (AMD EPYC), summing to 23 min.", "HSE06 single point with band energies (72 atoms, 6 k-points, bands at 2 k-points, spin-polarised): 2.4 min on 32 vCPUs (AMD EPYC).", "Together these used 243 vCPU-hours.", "These runs were for 6 cuts of its faces together."]}}